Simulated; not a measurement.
{"formula": "CsLi2(OH)3", "space_group": "P2_1/m", "property": "Seebeck coefficient against doping and temperature", "of": {"carriers": "holes"}, "method": {"name": "Boltzmann equation at a constant relaxation time, on r²SCAN's bands with spin–orbit coupling", "program": "The DFT code and BoltzTraP2 26.3.1", "known_error": "In our only tests with gaps over 1 eV in r²SCAN, on three oxides and TiCoSb, whose gaps reach 2.2 eV, it fell short of all 14 measured coefficients, typically by a third."}, "notes": ["BoltzTraP2 interpolated the bands from 144 k-points that symmetry leaves distinct, and misses further points near the edges by about 1 meV.", "Each mass is that of one parabolic band with as many holes and the same conductivity or Seebeck coefficient.", "The values without an axis are for grains of all orientations side by side. In so low a symmetry the axes are the conductivity's principal ones, which are found anew at each doping and temperature.", "While one sign of carrier conducts, the coefficient depends on how the relaxation time changes with energy, and not on its length. The second set of values has scattering in proportion to the density of states, which in doped crystals missed measurements by more, nearly always falling short, and sometimes had the wrong sign.", "Doping only moves the Fermi level in the static crystal's bands, which is crude at 10²¹ per cm³. Phonon drag and polarons are left out, and whether the crystal can be so doped or so heated isn't calculated.", "The remaining notes are on the crystal's structure and ground state.", "The gap in r²SCAN is typically 20 to 30% too narrow, by our tests."], "caution": "Some of these results are doubtful; see the notes after them.", "structure": {"cell": {"a": 6.353, "b": 5.291, "c": 6.32, "beta": 106.17}, "sites": [["Cs", "2e", 0.2253, 0.25, 0.3436], ["Li", "4f", 0.3155, 0.5036, 0.8497], ["O", "2e", 0.0906, 0.25, 0.8163], ["O", "2e", 0.5705, 0.25, 0.9022], ["O", "2e", 0.712, 0.25, 0.3818], ["H", "2e", -0.0314, 0.25, 0.878], ["H", "2e", 0.6157, 0.25, 0.7692], ["H", "2e", 0.8409, 0.25, 0.5067]], "relaxed_in": "r²SCAN", "starting_structure": "a measured one from the Crystallography Open Database"}, "values": {"net_doping_per_cm3": [1e+18, 1e+19, 1e+20, 1e+21], "seebeck_coefficient_microvolt_per_K": {"300 K": [772, 574, 379, 199], "600 K": [857, 659, 461, 264], "900 K": [892, 694, 495, 297]}, "seebeck_coefficient_with_scattering_by_density_of_states_microvolt_per_K": {"300 K": [653, 455, 261, 93], "600 K": [784, 585, 388, 198], "900 K": [850, 652, 454, 260]}, "seebeck_coefficient_by_axis_microvolt_per_K": {"best conducting": {"300 K": [777, 579, 385, 204], "600 K": [855, 656, 458, 260], "900 K": [885, 687, 488, 290]}, "second": {"300 K": [745, 547, 348, 163], "600 K": [829, 631, 433, 238], "900 K": [876, 678, 480, 283]}, "third": {"300 K": [836, 638, 443, 266], "600 K": [903, 705, 507, 308], "900 K": [923, 724, 526, 326]}}, "conductivity_over_relaxation_time_1e18_per_ohm_m_s": {"300 K": [0.004, 0.04, 0.39, 3.5], "600 K": [0.0022, 0.022, 0.22, 2.1], "900 K": [0.0016, 0.016, 0.16, 1.5]}, "conductivity_over_relaxation_time_by_axis_1e18_per_ohm_m_s": {"best conducting": {"300 K": [0.0058, 0.058, 0.58, 5.3], "600 K": [0.0033, 0.033, 0.33, 3.1], "900 K": [0.0023, 0.023, 0.23, 2.2]}, "second": {"300 K": [0.0047, 0.047, 0.45, 3.5], "600 K": [0.002, 0.02, 0.2, 1.8], "900 K": [0.0013, 0.013, 0.13, 1.2]}, "third": {"300 K": [0.0015, 0.015, 0.15, 1.5], "600 K": [0.0014, 0.014, 0.14, 1.4], "900 K": [0.0012, 0.012, 0.12, 1.2]}}, "fermi_level_below_the_valence_band_top_eV": {"300 K": [-0.16, -0.1, -0.04, 0.02], "600 K": [-0.41, -0.29, -0.17, -0.04], "900 K": [-0.66, -0.49, -0.31, -0.12]}, "conductivity_mass_in_electron_masses": {"300 K": [7.0, 7.0, 7.1, 8.2], "600 K": [13, 13, 13, 13], "900 K": [18, 18, 18, 19]}, "seebeck_mass_in_electron_masses": {"300 K": [8.7, 8.7, 8.8, 9.5], "600 K": [8.4, 8.4, 8.3, 8.2], "900 K": [7.3, 7.3, 7.3, 7.1]}, "highest_power_factor_over_relaxation_time_1e10_W_per_m_K2_s": {"300 K": 14, "600 K": 15, "900 K": 13}, "doping_at_that_power_factor_per_cm3": {"300 K": 1e+21, "600 K": 1e+21, "900 K": 1e+21}, "seebeck_coefficient_at_that_power_factor_microvolt_per_K": {"300 K": 199, "600 K": 264, "900 K": 297}, "gap_of_these_bands_eV": 5.11}, "ground_state": {"method": "r²SCAN", "program": "dft", "energy_above_hull_meV_per_atom": 0, "magnetic_order": "none"}, "notes_on_the_results": {"notes": ["The holes are so heavy that they may hop rather than move in bands, which the calculation assumes.", "The bands have a gap of 5.11 eV, against a gap of 5.12 eV without spin–orbit coupling.", "Within 0.3 eV of their top, the valence bands have maxima at Γ (one valley), at the zone-boundary point k = (0, 0.5, 0) (one valley, 0.05 eV lower), at Γ (one valley, 0.10 eV lower), at a point near k = (0.12, 0.39, −0.22) (one valley, 0.17 eV lower) and further off at other points. Here k is in the reciprocal axes of the conventional cell. Valleys with a barrier of under 15 meV between them count as one.", "The highest power factor is sought among the dopings of 10¹⁷ to 10²¹ per cm³ that give the coefficient the carriers' own sign, and leave the Fermi level within 0.5 eV of the gap. At 300, 600 and 900 K it is still rising at one of those limits.", "The remaining notes are on the crystal's structure and ground state.", "Learned potentials relaxed some other structures of this formula and put them higher, and DFT didn't calculate them, so one may still be lower."]}, "run_times": {"this_property": ["r²SCAN+SOC single point with band energies, 3 runs (18 atoms, 54 k-points): from 12 s (bands at 35 k-points) to 17 s (bands at 66 k-points) on 16 vCPUs (AMD EPYC), summing to 46 s.", "BoltzTraP2, band interpolation and Boltzmann transport (18 atoms, 12 bands, 144 irreducible k-points): 8 s on 4 vCPUs (AMD EPYC).", "BoltzTraP2, band interpolation and search for valleys (18 atoms, 12 bands, 144 irreducible k-points): 5 s on 4 vCPUs (AMD EPYC).", "Together these used 13 vCPU-minutes."]}}